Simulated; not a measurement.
{"formula": "MgSiTeO6", "space_group": "P-31c", "property": "infrared spectrum", "method": {"name": "r²SCAN, from the harmonic vibrations at Γ and the Born charges", "program": "dft", "known_error": "In our tests of r²SCAN on 200 measured infrared and Raman lines of 41 crystals, half of the frequencies were within 1.6% and nine in ten within 7%, soft ones worst, but no intensity was compared with a measurement."}, "notes": ["By symmetry, the optical modes are 3A1g + 8Eg, seen in Raman spectra alone; 5A2u + 9Eu, seen in infrared spectra alone; and 4A1u + 5A2g, seen in neither.", "Only a few kinds of bond are examined in naming a mode's motion, so it may also stretch others.", "The lines are at their harmonic, transverse frequencies. Stability away from Γ wasn't calculated. Intensities are areas, averaged over directions and for a mole of the formula as it's written. A relative one has the largest as 100, and is null where symmetry forbids the line. Brackets give the direction of the field that is absorbed. Only the main shares of the kinetic energy are given.", "The values leave out spin–orbit coupling.", "The remaining notes are on the crystal's structure and ground state.", "The gap in r²SCAN is typically 20 to 30% too narrow, by our tests."], "structure": {"cell": {"a": 4.851, "c": 9.052}, "sites": [["Mg", "2b", 0, 0, 0], ["Si", "2c", "1/3", "2/3", 0.25], ["Te", "2d", "2/3", "1/3", 0.25], ["O", "12i", 0.0199, 0.3707, 0.1381]], "relaxed_in": "r²SCAN", "starting_structure": "a calculated one from the Alexandria database"}, "values": {"infrared_active_lines": 14, "strongest_line_cm-1": 596, "its_intensity_km_per_mol": 3045, "total_intensity_km_per_mol": 6348, "highest_polar_longitudinal_frequency_cm-1": 836, "lines": [{"frequency_cm-1": 91, "symmetry": "Eg", "relative_intensity": null, "raman_active": true, "kinetic_energy": "Te 54%, O 35%"}, {"frequency_cm-1": 141, "symmetry": "A2g", "relative_intensity": null, "raman_active": false, "kinetic_energy": "Te 78%, O 21%"}, {"frequency_cm-1": 229, "symmetry": "A2u (∥ c)", "relative_intensity": 2, "raman_active": false, "kinetic_energy": "Te 35%, Si 34%, O 31%"}, {"frequency_cm-1": 241, "symmetry": "Eu (⊥ c)", "relative_intensity": 0, "raman_active": false, "kinetic_energy": "Mg 94%"}, {"frequency_cm-1": 247, "symmetry": "A2g", "relative_intensity": null, "raman_active": false, "kinetic_energy": "Si 54%, O 36%"}, {"frequency_cm-1": 262, "symmetry": "Eu (⊥ c)", "relative_intensity": 11, "raman_active": false, "kinetic_energy": "Mg 89%"}, {"frequency_cm-1": 271, "symmetry": "A2u (∥ c)", "relative_intensity": 12, "raman_active": false, "kinetic_energy": "Mg 80%"}, {"frequency_cm-1": 284, "symmetry": "Eu (⊥ c)", "relative_intensity": 4, "raman_active": false, "kinetic_energy": "O 94%"}, {"frequency_cm-1": 326, "symmetry": "Eg", "relative_intensity": null, "raman_active": true, "kinetic_energy": "O 96%"}, {"frequency_cm-1": 345, "symmetry": "A1u", "relative_intensity": null, "raman_active": false, "kinetic_energy": "Mg 92%"}, {"frequency_cm-1": 376, "symmetry": "A2u (∥ c)", "relative_intensity": 1, "raman_active": false, "kinetic_energy": "O 76%"}, {"frequency_cm-1": 383, "symmetry": "Eu (⊥ c)", "relative_intensity": 38, "raman_active": false, "kinetic_energy": "O 77%, Te 21%"}, {"frequency_cm-1": 383, "symmetry": "A2g", "relative_intensity": null, "raman_active": false, "kinetic_energy": "O 89%"}, {"frequency_cm-1": 400, "symmetry": "Eg", "relative_intensity": null, "raman_active": true, "kinetic_energy": "O 78%, Te 22%"}, {"frequency_cm-1": 435, "symmetry": "A1u", "relative_intensity": null, "raman_active": false, "kinetic_energy": "O 95%"}, {"frequency_cm-1": 453, "symmetry": "A1g", "relative_intensity": null, "raman_active": true, "kinetic_energy": "O 100%"}, {"frequency_cm-1": 486, "symmetry": "Eu (⊥ c)", "relative_intensity": 3, "raman_active": false, "kinetic_energy": "O 79%"}, {"frequency_cm-1": 493, "symmetry": "Eg", "relative_intensity": null, "raman_active": true, "kinetic_energy": "O 87%"}, {"frequency_cm-1": 525, "symmetry": "Eu (⊥ c)", "relative_intensity": 0, "raman_active": false, "kinetic_energy": "O 60%, Si 30%"}, {"frequency_cm-1": 528, "symmetry": "Eg", "relative_intensity": null, "raman_active": true, "kinetic_energy": "O 48%, Si 44%"}, {"frequency_cm-1": 596, "symmetry": "Eu (⊥ c)", "relative_intensity": 100, "raman_active": false, "kinetic_energy": "O 58%, Si 41%", "motion": "stretches Si–O"}, {"frequency_cm-1": 608, "symmetry": "Eg", "relative_intensity": null, "raman_active": true, "kinetic_energy": "O 75%, Si 24%", "motion": "stretches Si–O"}, {"frequency_cm-1": 635, "symmetry": "A2g", "relative_intensity": null, "raman_active": false, "kinetic_energy": "O 90%", "motion": "stretches Si–O"}, {"frequency_cm-1": 638, "symmetry": "A2u (∥ c)", "relative_intensity": 7, "raman_active": false, "kinetic_energy": "O 77%, Si 23%", "motion": "stretches Si–O"}, {"frequency_cm-1": 652, "symmetry": "Eg", "relative_intensity": null, "raman_active": true, "kinetic_energy": "O 86%"}, {"frequency_cm-1": 661, "symmetry": "Eu (⊥ c)", "relative_intensity": 4, "raman_active": false, "kinetic_energy": "O 93%"}, {"frequency_cm-1": 696, "symmetry": "A1g", "relative_intensity": null, "raman_active": true, "kinetic_energy": "O 100%", "motion": "stretches Si–O"}, {"frequency_cm-1": 706, "symmetry": "A1u", "relative_intensity": null, "raman_active": false, "kinetic_energy": "O 99%", "motion": "stretches Si–O"}, {"frequency_cm-1": 711, "symmetry": "A2u (∥ c)", "relative_intensity": 23, "raman_active": false, "kinetic_energy": "O 69%, Si 18%"}, {"frequency_cm-1": 738, "symmetry": "A1u", "relative_intensity": null, "raman_active": false, "kinetic_energy": "O 98%"}, {"frequency_cm-1": 738, "symmetry": "A1g", "relative_intensity": null, "raman_active": true, "kinetic_energy": "O 100%"}, {"frequency_cm-1": 748, "symmetry": "Eg", "relative_intensity": null, "raman_active": true, "kinetic_energy": "O 95%"}, {"frequency_cm-1": 756, "symmetry": "Eu (⊥ c)", "relative_intensity": 2, "raman_active": false, "kinetic_energy": "O 96%"}, {"frequency_cm-1": 833, "symmetry": "A2g", "relative_intensity": null, "raman_active": false, "kinetic_energy": "O 64%, Si 25%"}]}, "ground_state": {"method": "r²SCAN", "program": "dft", "energy_above_hull_meV_per_atom": 49, "magnetic_order": "none"}, "notes_on_the_results": {"notes": ["The Born charges, as means over directions and each element's atoms, are 2.39 for Mg, 3.60 for Si, 4.70 for Te and −1.78 for O. A line's dipole needn't follow from the mean Born charges, since their principal values run from 2.32 to 4.24 for Si and from −2.29 to −1.20 for O."]}, "run_times": {"this_property": ["r²SCAN DFPT Γ-point phonons, permittivity and Born charges with their ground state (18 atoms, 75 k-points, further k-points of its own for the field's response): 41 s on 16 vCPUs (Intel Xeon)."]}}